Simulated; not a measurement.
{"formula": "Lu3As2Se", "space_group": "P-3m1", "property": "plasma frequency and Fermi velocity", "method": {"name": "r²SCAN", "program": "The DFT code and BoltzTraP2 26.3.1", "known_error": "In our tests on 28 metals, its plasma frequencies missed the measured ones by 13% in the median and were mostly too high, most of all in the magnets Fe and FeSn, at 1.7 and 2.6 times the measured."}, "notes": ["BoltzTraP2 interpolated the bands from 449 irreducible k-points. The sums over the Fermi surface are at 300 K, without spin–orbit coupling. The plasma frequency is Drude's, unscreened. All electrons are taken to have one mean free path λ, which isn't calculated. Correlations that make electrons heavier are left out."], "caution": "The crystal's structure or ground state is in some doubt; see the notes after the results.", "values": {"plasma_frequency_eV": 4.2, "rms_fermi_velocity_1e5_m_per_s": 8.28, "resistivity_times_mean_free_path_1e-16_ohm_m2": 23.6, "lowest_plasma_frequency_eV": 3.5, "highest_plasma_frequency_eV": 4.51, "resistivity_times_mean_free_path_along_best_axis_1e-16_ohm_m2": 20.7, "resistivity_times_mean_free_path_along_worst_axis_1e-16_ohm_m2": 33.0}, "structure": {"cell": {"a": 4, "c": 9.819}, "sites": [["Lu", "1a", 0, 0, 0], ["Lu", "2d", "1/3", "2/3", 0.3206], ["As", "2d", "1/3", "2/3", 0.8333], ["Se", "1b", 0, 0, 0.5]], "relaxed_in": "r²SCAN", "starting_structure": "a calculated one from the Open Quantum Materials Database"}, "ground_state": {"method": "r²SCAN", "program": "dft", "energy_above_hull_meV_per_atom": 9, "magnetic_order": "none"}, "notes_on_the_results": {"notes": ["The plasma frequency is 4.51 eV in the ab plane and 3.50 along c, with a root mean square of 4.20. On their own k-mesh, these sums have 0.22 states per eV and atom at the Fermi level.", "The resistivity times λ is 20.7 × 10⁻¹⁶ Ω m² in the ab plane and 33.0 along c, with a harmonic mean of 23.6.", "The remaining notes are on the crystal's structure and ground state.", "The crystal lies 9 meV per atom above another structure of this formula, one built by analogy with a form of Tm₃As₂Se, in space group Immm."]}, "run_times": {"this_property": ["r²SCAN single point with band energies, 2 runs (6 atoms, 400 k-points): 8 s (bands at 69 k-points) and 12 s (bands at 183 k-points) on 4 vCPUs (AMD EPYC).", "r²SCAN single point with band energies, 3 runs (6 atoms, 400 k-points): from 5 s (bands at 449 k-points) to 8 s (bands at 320 k-points) on 16 vCPUs (AMD EPYC), summing to 21 s.", "BoltzTraP2, band interpolation and Boltzmann transport, 3 runs (6 atoms, 2 bands): from 6 s (69 irreducible k-points) to 8 s (449 irreducible k-points) on 4 vCPUs (Intel Xeon), summing to 20 s.", "Together these used 8.3 vCPU-minutes."]}}